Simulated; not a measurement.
{"formula": "Ba2V2Te2O11", "space_group": "P2_1/m", "property": "relaxed structure and ground state", "method": {"name": "rev-vdW-DF2", "program": "VASP 6.6.1", "in_general": "The crystal is relaxed with density functional theory in VASP, a plane-wave PAW code, using rev-vdW-DF2, a nonlocal van der Waals functional, with spin. DFT starts from a learned potential's guess (PET-MAD or PET-OMat) where that lies near the starting structure, and from the starting structure too where the guess goes far. A few collinear magnetic orders are tried wherever a moment survives, and the relaxation keeps the starting symmetry unless such an order lowers it. All this is at 0 K, for perfectly ordered crystals, without zero-point energy, spin–orbit coupling or a Hubbard U. VASP gives the energies, forces and stresses, and our own optimiser moves the atoms and the cell, with the stress corrected for the finite cutoff."}, "structure": {"cell": {"a": 7.486, "b": 7.682, "c": 9.581, "beta": 93.61}, "sites": [["Ba", "2e", 0.1276, 0.25, 0.3582], ["Ba", "2e", 0.8679, 0.25, 0.9267], ["V", "2e", 0.3909, 0.25, 0.078], ["V", "2e", 0.6818, 0.25, 0.5159], ["Te", "4f", 0.2922, 0.0337, 0.7384], ["O", "2e", 0.1939, 0.25, 0.6464], ["O", "2e", 0.3464, 0.25, 0.891], ["O", "2e", 0.4827, 0.25, 0.43], ["O", "2e", 0.6194, 0.25, 0.1238], ["O", "2e", 0.6641, 0.25, 0.6875], ["O", "4f", 0.0805, 0.5198, 0.8214], ["O", "4f", 0.1948, 0.5671, 0.5454], ["O", "4f", 0.2966, 0.0735, 0.1444]], "relaxed_in": "rev-vdW-DF2", "starting_structure": "a measured one from the Crystallography Open Database", "before_relaxation": {"space_group": "P2_1/m", "cell": {"a": 7.508, "b": 7.669, "c": 9.571, "beta": 93.57}, "sites": [["Ba", "2e", 0.128, 0.25, 0.3601], ["Ba", "2e", 0.8707, 0.25, 0.9299], ["V", "2e", 0.3898, 0.25, 0.077], ["V", "2e", 0.6846, 0.25, 0.5144], ["Te", "4f", 0.2884, 0.0362, 0.739], ["O", "2e", 0.1929, 0.25, 0.6481], ["O", "2e", 0.3382, 0.25, 0.8904], ["O", "2e", 0.4839, 0.25, 0.437], ["O", "2e", 0.6163, 0.25, 0.1204], ["O", "2e", 0.6766, 0.25, 0.6842], ["O", "4f", 0.0812, 0.5203, 0.8214], ["O", "4f", 0.1947, 0.5665, 0.5503], ["O", "4f", 0.2966, 0.0747, 0.1442]]}}, "values": {"volume_Å3_per_atom": 16.17, "density_g_per_cm3": 4.88, "formation_energy_eV_per_atom": -2.313, "band_gap_eV": 3.19, "least_direct_gap_eV": 3.19, "magnetic_order": "none"}, "measured": ["Measured at an unlisted temperature: a = 7.508 Å, b = 7.669 Å, c = 9.571 Å and β = 93.57° (Zhang et al., Inorganic Chemistry, 2010; COD 4317374). The relaxed volume is the same. In the measured cell, the relaxed fractional coordinates put every atom within 0.11 Å of its measured place."], "notes_on_the_results": {"notes": ["Relaxed Ba₂V₂Te₂O₁₁: space group P2_1/m, 34 atoms in the primitive cell, 16.17 Å³ per atom, 4.88 g/cm³", "Neighbours: Ba1 has 10 O at 2.70 to 3.05 Å. Ba2 has 8 O at 2.67 to 3.00 Å [1 more O at 3.62 Å]. V1 and V2 have 4 O at 1.66 to 1.80 Å [VO₄ tetrahedron, angles 103 to 113°]. Te has 4 O at 1.86 to 2.23 Å. O1 has 2 Te at 2.00 Å (112° apart) and 1 Ba at 2.77 Å. O2 has 1 V at 1.80 Å and 2 Te at 2.23 Å. O3, O4 and O5 have 1 V at 1.66 to 1.74 Å and 1 Ba at 2.67 to 2.73 Å. O6 has 1 Te at 1.86 Å and 3 Ba (1 at 2.84, 1 at 2.86 and 1 at 3.00 Å). O7 has 1 V at 1.80 Å, 1 Te at 2.09 Å (V–O–Te 115°) and 2 Ba at 2.99 and 3.05 Å. O8 has 1 V at 1.67 Å and 2 Ba at 2.82 and 2.84 Å. The shortest Ba–V distance is 3.43 Å.", "Formation energy: −2.313 eV per atom, from bcc Ba (space group Im-3m), bcc V (space group Im-3m), trigonal Te (space group P3_121) and O₂ molecules.", "Magnetism: no moments survive from a start with parallel spins.", "Band gap (rev-vdW-DF2): 3.19 eV, direct, at the zone-boundary point k = (0.5, 0, −0.5). The valence bands are as high at the zone-boundary point k = (0.5, 0, 0), to within 0.01 eV. Here k is in the reciprocal axes of the conventional cell."]}, "run_times": {"this_calculation": ["The learned potential PET-OMat, first guess at the structure, which DFT may not use (34 atoms): 14 s on 4 vCPUs (Intel Xeon).", "VASP, rev-vdW-DF2 single point, 2 runs (34 atoms): 3.5 min (12 k-points, spin-polarised, light settings) and 10 min (40 k-points) on 32 vCPUs (AMD EPYC).", "The learned potential PET-OMat, finite-difference Hessian to precondition DFT's relaxation (34 atoms): 17 s on 4 vCPUs (AMD EPYC).", "VASP, rev-vdW-DF2 relaxation (34 atoms, 12 k-points, 6 steps): 14 min on 32 vCPUs (Intel Xeon).", "VASP, rev-vdW-DF2 single point with band energies (34 atoms, 3×3×3 k-mesh, bands at 76 k-points): 21 min on 32 vCPUs (AMD EPYC).", "Together these used 26 vCPU-hours."]}}